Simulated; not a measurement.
{"material": "amorphous Ge₃₉Te₃₃Se₂₈", "family": "selector and phase-change alloys", "design": {"base": "Ge", "second": "Te", "second_percent": 33, "third": "Se", "third_percent": 28, "fourth": null, "fourth_percent": 0}, "nominal_atomic_percent": {"Ge": 39.0, "Se": 28.0, "Te": 33.0}, "method": "One cell of this glass, which learned potentials quenched from the melt and DFT then relaxed. One cell's values scatter about the glass's. The melts were cooled under a load, which was chosen to bring six trial glasses near their measured densities. So fast a quench leaves more disorder than a real glass has, and the composition may really crystallise or unmix. VASP then calculated the cells in r²SCAN+rVV10 at one k-point, without spin. A learned potential proposes how the ions follow a strain or a field, and directions in which it slides are pinned. That can leave one cell's modulus a fifth too high. The moduli are Voigt's averages, an upper bound. Neighbours are counted within 0.4 Å of the sum of their covalent radii but not across four-membered rings, and their means are over the atoms. The mean bond length averages each kind of bond's median. The formation energy is from the elements' crystals and molecules, with no correction. The electrons' responses are plain r²SCAN's. The spectrum is of independent electrons on a finer mesh, with the empty bands raised by HSE06's shift. Tauc's line is fitted where α is 100,000 to 400,000 per cm. The index is at 1550 nm, from that spectrum alone. The index leaves out the defects' absorption, below the Tauc gap or under 0.25 eV in r²SCAN. A nearly gapless cell's index can be a fifth from the others'.", "check_against_measurements": {"summary": "Against measurements on chalcogenide films and glasses, this method's mean error, and its root-mean-square error in a change, were: density 3% low and 4% (32 cases, and 1 with no value); Young's modulus 14% low and 20% (32 cases); index 7% high and 11% (18 cases); dielectric constant κ 4% high and 24% (8 cases, and 2 with no value); Tauc gap 22% low and 29% (27 cases). Over amorphous materials of all sorts, they were 1% high and 2% for 50 bond lengths, and 1% high and 13% for 53 coordination numbers. Between like materials the Tauc gap did no better than predicting no change. There were too few cases to judge dielectric constant κ. No formation energy or thermal conductivity was compared.", "properties": {"density": {"bar": "met", "least_change_taken_as_resolved": "10%"}, "Young's modulus": {"bar": "missed, with an error in a change of 20%, against a bar of 13% and 44% for predicting no change", "least_change_taken_as_resolved": "22%"}, "refractive index": {"bar": "missed, with an error in a change of 11%, against a bar of 3.5% and 22% for predicting no change", "least_change_taken_as_resolved": "13%"}, "mean bond length": {"bar": "missed, with an error in a change of 2.7% among films, against a bar of 2% and 22% for predicting no change", "least_change_taken_as_resolved": "4%"}, "mean coordination number": {"bar": "missed, with an error in a change of 13% (15% among films), against a bar of 10% and 69% for predicting no change", "least_change_taken_as_resolved": "17%"}}, "failed": {"Tauc gap, between like materials": "an error in a change of 29%, against a bar of 9% and 24% for predicting no change"}}, "atoms_in_the_cell": {"Ge": 39, "Se": 28, "Te": 33}, "density_g_per_cm3": 5.128, "youngs_modulus_gpa": 26.443, "mean_coordination": 2.84, "mean_bond_length_angstrom": 2.558, "formation_energy_ev_per_atom": -0.051, "bulk_modulus_gpa": 20.862, "shear_modulus_gpa": 10.259, "failures": [], "structure_from_the_learned_potential": {"cubic_cell_side_angstrom": 14.399, "positions_angstrom": {"Ge": [[6.229, 7.955, 6.763], [12.993, 6.664, 4.351], [12.531, 3.382, 0.166], [4.451, 10.112, 6.673], [12.227, 6.547, 0.825], [2.378, 9.829, 12.708], [7.26, 9.363, 12.925], [3.929, 11.035, 0.866], [12.845, 0.904, 5.982], [4.964, 6.179, 2.943], [9.088, 10.322, 5.837], [1.774, 3.147, 4.522], [9.576, 2.543, 6.428], [13.59, 13.755, 0.522], [8.944, 11.794, 12.558], [14.11, 9.275, 9.524], [0.201, 10.759, 0.285], [11.984, 11.346, 6.779], [2.236, 9.2, 9.193], [7.898, 7.274, 9.858], [9.422, 6.055, 6.518], [12.691, 13.566, 7.725], [1.506, 13.376, 6.275], [10.793, 8.541, 12.376], [9.118, 13.231, 8.198], [5.064, 2.536, 3.224], [1.399, 5.014, 2.68], [5.045, 2.774, 10.422], [2.616, 1.746, 8.826], [8.451, 0.822, 11.688], [8.443, 0.092, 0.746], [3.758, 14.099, 3.439], [6.907, 8.983, 2.452], [6.814, 3.351, 1.73], [13.162, 3.412, 6.175], [0.326, 3.266, 11.46], [6.411, 2.975, 13.735], [5.477, 10.446, 10.896], [6.94, 11.516, 2.982]], "Se": [[7.011, 9.272, 8.846], [14.306, 14.049, 4.57], [7.383, 5.777, 8.032], [10.985, 11.133, 4.621], [2.974, 0.838, 6.642], [11.729, 7.893, 2.704], [10.678, 4.757, 0.873], [4.518, 3.792, 12.529], [12.854, 7.71, 13.252], [10.637, 0.838, 5.08], [5.571, 9.141, 0.315], [0.32, 1.968, 9.427], [4.787, 8.413, 3.698], [12.377, 4.357, 4.1], [3.331, 1.715, 1.896], [8.776, 2.059, 2.087], [3.819, 11.755, 12.833], [0.481, 12.888, 8.397], [4.136, 0.584, 10.287], [8.876, 12.46, 1.912], [8.64, 4.233, 5.037], [14.269, 5.113, 0.645], [5.81, 0.748, 4.494], [8.334, 8.141, 5.153], [3.775, 3.831, 8.727], [5.348, 12.918, 1.825], [0.863, 4.399, 6.512], [0.236, 10.726, 12.219]], "Te": [[12.163, 3.356, 11.992], [9.307, 8.544, 0.082], [7.407, 5.843, 2.055], [1.5, 1.755, 13.232], [2.701, 11.382, 5.056], [7.673, 2.848, 9.929], [6.324, 0.356, 13.463], [11.181, 14.195, 9.706], [3.398, 5.539, 0.992], [11.301, 3.752, 8.047], [10.057, 10.342, 8.264], [3.7, 11.462, 8.954], [7.55, 1.264, 7.493], [1.732, 8.669, 0.596], [10.37, 14.126, 13.452], [11.197, 10.919, 11.382], [8.625, 3.702, 12.672], [7.539, 12.833, 10.381], [14.057, 9.651, 6.722], [14.111, 14.239, 12.422], [1.041, 7.354, 3.795], [7.104, 12.037, 5.568], [12.744, 1.427, 1.868], [12.22, 11.543, 0.919], [1.353, 5.634, 11.417], [4.273, 4.457, 4.909], [6.655, 6.84, 12.042], [3.02, 7.763, 7.212], [1.478, 12.773, 1.409], [10.422, 6.904, 10.319], [3.677, 8.182, 11.173], [12.1, 7.581, 6.644], [14.092, 6.514, 9.347]]}}, "structure_relaxed_by_dft": {"cubic_cell_side_angstrom": 14.417, "positions_angstrom": {"Ge": [[5.677, 7.97, 6.842], [13.104, 6.591, 4.31], [12.784, 3.364, 0.143], [4.751, 10.422, 6.522], [12.351, 6.5, 0.767], [2.246, 10.085, 12.752], [7.383, 9.394, 12.966], [3.673, 11.104, 0.99], [12.905, 0.92, 6.052], [4.978, 6.226, 2.954], [8.955, 10.104, 5.893], [1.796, 3.182, 4.499], [9.687, 2.656, 6.461], [13.875, 13.744, 0.514], [8.84, 11.692, 12.576], [14.117, 9.452, 9.432], [14.129, 10.246, 0.404], [11.82, 11.392, 6.789], [2.235, 9.403, 8.94], [7.605, 7.161, 9.959], [9.153, 6.236, 6.671], [12.68, 13.575, 7.787], [1.496, 13.304, 6.295], [10.711, 8.385, 12.405], [9.195, 13.338, 8.139], [5.103, 2.561, 3.204], [1.482, 5.024, 2.626], [5.231, 2.756, 10.377], [2.743, 1.669, 8.817], [8.418, 0.631, 11.649], [8.437, 0.088, 0.809], [3.738, 14.19, 3.66], [6.821, 9.085, 2.357], [6.827, 3.43, 1.7], [13.303, 3.404, 6.222], [0.473, 3.34, 11.384], [6.555, 3.014, 13.714], [5.455, 10.455, 10.796], [6.699, 11.578, 2.971]], "Se": [[6.796, 9.227, 8.927], [14.259, 13.924, 4.636], [7.042, 5.699, 8.167], [10.732, 11.184, 4.67], [3.044, 0.691, 6.633], [11.87, 7.855, 2.651], [10.891, 4.642, 0.928], [4.738, 3.882, 12.421], [12.834, 7.527, 13.088], [10.723, 0.975, 5.062], [5.6, 9.354, 0.231], [0.454, 1.917, 9.412], [4.702, 8.498, 3.583], [12.502, 4.271, 4.09], [3.278, 1.685, 2.029], [8.785, 2.091, 2.095], [3.65, 11.975, 13.073], [0.455, 12.785, 8.405], [4.285, 0.573, 10.341], [8.748, 12.557, 2.165], [8.696, 4.337, 5.103], [0.031, 5.191, 0.507], [5.921, 0.814, 4.483], [8.355, 8.001, 4.957], [3.946, 3.733, 8.642], [5.131, 13.039, 1.863], [0.965, 4.438, 6.543], [0.029, 10.754, 12.287]], "Te": [[12.344, 3.223, 11.992], [9.394, 8.582, 0.192], [7.45, 5.922, 2.132], [1.71, 1.992, 13.231], [2.632, 11.22, 5.1], [7.922, 2.82, 10.076], [6.36, 0.359, 13.48], [11.214, 14.172, 9.804], [3.564, 5.4, 0.985], [11.461, 3.791, 8.075], [9.992, 10.229, 8.319], [3.86, 11.601, 8.784], [7.696, 1.302, 7.518], [1.86, 8.567, 0.398], [10.504, 14.191, 13.588], [11.076, 10.765, 11.394], [8.745, 3.843, 12.705], [7.574, 12.807, 10.322], [13.898, 9.682, 6.592], [0.304, 14.161, 12.512], [1.1, 7.385, 3.711], [6.939, 11.987, 5.67], [13.322, 1.504, 1.871], [11.817, 12.137, 0.636], [1.501, 5.713, 11.249], [4.299, 4.47, 4.906], [6.449, 6.988, 12.238], [3.058, 7.529, 7.315], [1.128, 12.254, 1.825], [10.16, 6.783, 10.371], [3.468, 8.474, 11.076], [12.088, 7.535, 6.562], [14.137, 6.687, 9.302]]}}, "run_times": ["melt and quench on a learned NEP in LAMMPS, and an anneal on PET-MAD-S 1.6, 6 runs (100 atoms): 1,292 to 1,329 s each on 4 vCPUs (AMD EPYC).", "r²SCAN+rVV10 relaxation in VASP, 6 runs (100 atoms): 443 to 933 s each on 16 vCPUs (AMD EPYC, Intel Xeon).", "r²SCAN response to a field in VASP, 4 runs (100 atoms): 1,402 to 2,676 s each on 16 vCPUs (AMD EPYC, Intel Xeon).", "r²SCAN+rVV10 force constants in VASP, 4 runs (100 atoms): 388 to 772 s each on 16 vCPUs (AMD EPYC, Intel Xeon).", "r²SCAN+rVV10 elastic constants in VASP, 6 runs (100 atoms): 545 to 887 s each on 16 vCPUs (AMD EPYC, Intel Xeon).", "HSE06 levels in VASP, 4 runs (100 atoms): 149 to 230 s each on 16 vCPUs (AMD EPYC, Intel Xeon).", "r²SCAN optical spectrum in VASP, 4 runs (100 atoms): 334 to 633 s each on 16 vCPUs (AMD EPYC, Intel Xeon)."]}